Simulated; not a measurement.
{"formula": "Ti5Pd6Zn", "space_group": "Immm", "property": "altermagnetism and spin splitting", "method": {"name": "r²SCAN", "program": "dft", "known_error": "Its classing of a given order agreed with a second analysis for all 137 antiferromagnets in our tests, so it is as sure as the calculated order and structure."}, "notes": ["The remaining notes are on the crystal's structure and ground state.", "r²SCAN can give a metal moments that are too large, or that the real one lacks, and can choose the wrong order."], "caution": "The crystal's structure or ground state is in some doubt; see the notes after the results.", "structure": {"cell": {"a": 4.037, "b": 7.462, "c": 12.097}, "sites": [["Ti", "2a", 0, 0, 0], ["Ti", "4i", 0, 0, 0.326], ["Ti", "4j", 0.5, 0, 0.1582], ["Pd", "4h", 0, 0.2333, 0.5], ["Pd", "8l", 0, 0.2571, 0.1671], ["Zn", "2d", 0.5, 0, 0.5]], "relaxed_in": "r²SCAN", "starting_structure": "a calculated one from the Alexandria database"}, "values": {"is_altermagnet": false, "largest_spin_moment_within_a_sphere_μB": 0.8}, "ground_state": {"method": "r²SCAN", "program": "dft", "energy_above_hull_meV_per_atom": 28, "magnetic_order": "antiferromagnetic", "kind_of_order_is_decided_in_this_method": false}, "notes_on_the_results": {"notes": ["In the calculated order, spins are parallel out to 2.86 Å, and opposed in all of the Ti2–Ti3 pairs at 3.74 Å and in none of the Ti3–Ti3 pairs at 3.83 Å. An element's sites are numbered as they come in the structure. The real crystal's pattern can be another.", "It isn't an altermagnet, since a translation takes one spin's atoms to the other's, which makes the two spins' bands the same at every k-point. None of the orders that were searched is one.", "The remaining notes are on the crystal's structure and ground state.", "The magnetic order is undecided, since the lowest states are too close to rank with confidence."]}}